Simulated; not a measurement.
{"material": "amorphous SiO₂/largely crystalline HfO₂ with an oxide layer of 75% Po and 25% Ga", "family": "dipole layers between amorphous silica and largely crystalline hafnia", "design": {"dopant": "Po", "codopant": "Ga", "share": 25}, "added_cations_1e14_per_cm2": {"Ga": 1.81, "Po": 5.44}, "method": "Learned potentials made this structure. NEP89 quenched the two films, and PET-MAD relaxed them, and then, with every mass set to 25 u, melted the middle of the stack at 5000 K, held it at 3200 K for 4.5 ps, cooled it to 1400 K in 9 ps and then to 100 K, and relaxed it. r²SCAN at 500 eV (PAW, Γ point, dipole correction) then relaxed it for up to 12 steps, towards 0.12 eV/Å. Atoms tagged 0 stayed where the potentials put them, and those tagged 2 moved as one body. The undoped stacks' and crystalline oxides' values were calculated beforehand in the DFT code, with the same PAW files. A threshold shift is the vacuum step of a blank, which is the same stack with a layer of HfO₂, less this stack's.", "check_against_measurements": "This method missed its check: for six elements, differences between mean shifts were 0.32 V off, where 0.25 was allowed and predicting no change gives 0.44. That supports a large change's direction, and not its size. The other quantities are unchecked. No measured shift was compared for Ga. No measured shift was compared for Po.", "limits": "There is no silicon channel, gate metal or fixed charge, and the layer was put at the interface by hand. The potentials have no explicit long-range electrostatics. PET-MAD's energies favour large dipoles more than r²SCAN's do, so it probably exaggerates differences between layers. The slab's free faces can set its gap. The melt's height is fixed by an assumed volume for each oxide, which the added thickness mostly repeats.", "note": "This is one small glass. Its step scatters from glass to glass by 0.6 to 1.2 V, depending on the layer, so only the mean of many is a prediction. A state's shares are as the DFT code divides it among the atoms, and another division would give other shares.", "zero_of_the_shifts": "The blank only adds HfO₂ to HfO₂, which should shift nothing, yet its vacuum step lies 0.26 ± 0.05 V from that of the stack with no layer, for an unknown cause. So the zero of these shifts is unsure by about that much, and those from the blank were mostly more negative than the measured ones.", "threshold_shift_of_all_cells_V": {"mean": -0.705, "standard_error": 0.066, "cells": 123, "mean_from_the_stack_with_no_layer": -0.446}, "r2SCAN": {"vacuum_step_hafnia_less_silica_eV": -0.981, "slab_gap_eV": 2.671, "highest_filled_state_shares": {"Si": 0.02, "O": 0.95, "Hf": 0.01, "Ga": 0.01, "Po": 0.01}, "lowest_empty_state_shares": {"Si": 0.03, "O": 0.47, "Hf": 0.0, "Ga": 0.0, "Po": 0.5}, "threshold_shift_V": -0.86, "largest_force_left_eV_per_angstrom": 0.137, "dopants": {"Ga": {"effective_coordination_number": 3.86, "oxygen_bond_angstrom": 1.849, "share_of_its_oxygens_on_Si": 0.5, "share_of_its_oxygens_on_Hf": 0.75}, "Po": {"effective_coordination_number": 4.2, "oxygen_bond_angstrom": 2.129, "share_of_its_oxygens_on_Si": 0.68, "share_of_its_oxygens_on_Hf": 0.23}}, "Si_O_Si_bridges": 39, "oxygens_on_one_Si": 18, "O_O_bonds": 0}, "structure_from_the_learned_potentials": {"cell_angstrom": [10.5, 10.5, 29.0], "elements": "Si O O O O Si Si O O O Si O Si O O Si Si O Si Si O O O O O O O Si O O Si O O O O O O O Si O Si Si O O Si O Si O O O O Si O O O O Si O O O Si O O Si O O Si O O Si Si Si O O O O Hf O O Hf Hf O O O O O Hf O O O O O Hf O O O Hf O O O O O O Hf O O Hf Hf Hf O O O O O Hf O O Hf Hf Hf O O Hf O O Hf O O O O Hf Hf O O Hf O Hf O Hf Hf O Hf Hf O O O O O O Ga O Po Ga Po Po O Po Po O O O O Po O O O O", "tags": "11111010010010001101010101001101001111001001101010010010000111100101101111211121121112111212112221221111212212122111111222222121212211222212222211111111111111111111111", "positions_angstrom": [[7.655, 4.101, 14.997], [9.426, 7.61, 13.135], [3.601, 10.15, 11.061], [6.134, 10.175, 11.841], [7.071, 1.862, 12.854], [1.683, 9.349, 5.734], [9.24, 6.679, 9.486], [3.358, 4.165, 8.329], [4.925, 0.256, 5.491], [8.466, 7.642, 10.555], [9.61, 0.079, 5.918], [5.833, 0.377, 7.958], [2.029, 2.845, 12.663], [0.012, 7.313, 8.61], [5.95, 8.423, 5.162], [5.747, 9.278, 8.228], [8.35, 2.425, 9.846], [1.834, 1.451, 11.782], [7.364, 8.308, 6.006], [4.963, 9.01, 15.571], [2.105, 6.207, 7.577], [3.166, 6.076, 12.73], [8.967, 1.576, 5.74], [5.552, 3.074, 18.357], [4.511, 8.769, 7.282], [5.52, 8.874, 9.72], [7.072, 8.589, 7.589], [4.584, 9.181, 5.688], [8.164, 0.975, 10.597], [0.593, 10.011, 13.603], [1.116, 0.447, 8.039], [1.537, 2.527, 14.174], [8.209, 4.13, 6.43], [3.106, 8.949, 5.01], [1.327, 7.692, 12.079], [0.954, 5.727, 14.023], [7.272, 3.483, 10.448], [4.688, 7.917, 11.872], [8.014, 2.541, 6.662], [8.266, 6.064, 8.33], [10.301, 5.626, 15.145], [0.682, 6.831, 7.205], [0.907, 7.991, 6.127], [1.439, 0.035, 9.593], [4.976, 9.32, 11.172], [1.533, 2.036, 8.024], [7.492, 0.536, 12.044], [8.243, 2.182, 8.234], [1.359, 4.829, 9.596], [2.145, 10.183, 7.046], [6.48, 2.259, 6.254], [2.585, 0.77, 10.54], [10.131, 0.107, 7.475], [10.202, 5.732, 6.549], [8.958, 4.982, 14.385], [7.892, 6.78, 5.837], [8.597, 5.654, 6.781], [3.987, 2.076, 7.064], [8.492, 9.428, 5.598], [9.693, 5.524, 10.608], [1.902, 6.879, 13.358], [3.55, 6.286, 10.007], [9.879, 2.981, 10.069], [5.31, 1.259, 6.695], [0.48, 10.253, 5.04], [3.557, 3.308, 12.554], [3.064, 2.584, 8.262], [3.449, 1.864, 9.682], [5.578, 5.53, 11.607], [2.675, 5.5, 8.897], [4.205, 6.416, 11.533], [0.247, 4.245, 10.583], [8.845, 3.127, 18.31], [0.462, 2.066, 16.855], [1.945, 9.284, 22.176], [3.755, 9.507, 16.617], [7.062, 9.344, 18.475], [3.672, 7.946, 20.211], [8.943, 9.284, 22.174], [3.703, 9.41, 18.709], [1.984, 6.721, 19.863], [3.695, 8.957, 23.988], [0.132, 9.726, 16.548], [4.22, 9.641, 14.226], [0.092, 0.182, 20.222], [1.941, 1.311, 21.974], [0.005, 4.367, 18.511], [0.15, 5.4, 20.321], [5.394, 5.627, 18.163], [5.444, 4.032, 22.174], [3.497, 2.682, 19.725], [8.945, 4.036, 22.178], [5.39, 6.847, 19.898], [4.896, 7.382, 15.595], [3.694, 1.265, 23.928], [0.193, 6.517, 23.939], [3.696, 10.396, 22.458], [0.333, 2.724, 19.736], [7.194, 6.516, 23.934], [1.945, 4.035, 22.173], [0.305, 7.894, 20.128], [7.301, 0.17, 20.219], [3.709, 0.209, 20.384], [5.452, 1.61, 19.827], [0.197, 3.706, 23.988], [7.126, 7.964, 20.062], [5.444, 7.811, 23.564], [0.193, 10.398, 22.459], [7.201, 4.226, 18.641], [7.193, 3.706, 23.99], [7.221, 2.719, 20.15], [0.193, 8.959, 23.987], [8.942, 1.312, 21.978], [3.782, 5.393, 20.284], [3.791, 4.194, 18.407], [5.346, 8.21, 18.346], [2.029, 8.116, 18.319], [8.888, 1.6, 19.766], [8.965, 7.004, 19.9], [8.943, 7.812, 23.565], [8.945, 6.563, 21.98], [3.696, 6.515, 23.936], [5.444, 2.56, 23.564], [5.442, 1.311, 21.978], [0.194, 1.265, 23.931], [1.902, 1.473, 19.924], [7.192, 8.957, 23.989], [6.432, 9.62, 15.942], [5.442, 6.559, 21.981], [8.572, 0.577, 17.932], [8.944, 2.56, 23.564], [1.943, 7.813, 23.568], [3.078, 3.429, 16.766], [7.084, 5.413, 20.297], [0.194, 5.15, 22.465], [5.445, 9.282, 22.172], [3.695, 5.149, 22.463], [7.195, 1.264, 23.935], [0.418, 9.329, 18.561], [7.195, 5.147, 22.462], [1.943, 6.563, 21.983], [1.944, 2.56, 23.56], [7.195, 10.398, 22.461], [3.694, 3.706, 23.988], [8.922, 5.635, 18.424], [2.153, 7.861, 14.649], [0.94, 3.88, 11.982], [9.859, 7.001, 15.827], [8.535, 10.117, 12.862], [6.053, 6.44, 16.562], [7.076, 7.226, 14.078], [2.24, 9.846, 14.986], [1.58, 3.199, 15.84], [5.762, 3.343, 12.05], [10.292, 9.147, 11.997], [9.014, 8.641, 18.617], [8.364, 8.372, 15.285], [9.42, 1.041, 16.088], [0.326, 4.596, 16.295], [7.483, 7.555, 16.956], [2.026, 0.204, 18.43], [6.988, 4.818, 16.312], [7.94, 6.358, 12.419], [8.15, 2.668, 15.456], [1.928, 5.203, 18.467], [6.646, 4.33, 13.708], [5.426, 0.21, 18.456]]}, "structure_after_r2SCAN": {"cell_angstrom": [10.5, 10.5, 29.0], "elements": "Si O O O O Si Si O O O Si O Si O O Si Si O Si Si O O O O O O O Si O O Si O O O O O O O Si O Si Si O O Si O Si O O O O Si O O O O Si O O O Si O O Si O O Si O O Si Si Si O O O O Hf O O Hf Hf O O O O O Hf O O O O O Hf O O O Hf O O O O O O Hf O O Hf Hf Hf O O O O O Hf O O Hf Hf Hf O O Hf O O Hf O O O O Hf Hf O O Hf O Hf O Hf Hf O Hf Hf O O O O O O Ga O Po Ga Po Po O Po Po O O O O Po O O O O", "tags": "11111010010010001101010101001101001111001001101010010010000111100101101111211121121112111212112221221111212212122111111222222121212211222212222211111111111111111111111", "positions_angstrom": [[7.634, 4.274, 14.803], [9.418, 7.669, 12.917], [3.477, 9.991, 10.91], [5.914, 10.471, 11.686], [7.069, 1.937, 12.81], [1.683, 9.349, 5.734], [9.231, 6.708, 9.458], [3.358, 4.165, 8.329], [4.925, 0.256, 5.491], [8.425, 7.701, 10.446], [9.61, 0.079, 5.918], [5.833, 0.377, 7.958], [2.017, 2.847, 12.634], [0.012, 7.313, 8.61], [5.95, 8.423, 5.162], [5.747, 9.278, 8.228], [8.32, 2.467, 9.827], [1.89, 1.411, 11.811], [7.364, 8.308, 6.006], [4.841, 9.157, 15.091], [2.105, 6.207, 7.577], [3.113, 6.236, 12.612], [8.967, 1.576, 5.74], [5.553, 3.264, 18.044], [4.511, 8.769, 7.282], [5.567, 8.882, 9.722], [7.072, 8.589, 7.589], [4.584, 9.181, 5.688], [8.165, 1.021, 10.584], [0.35, 10.135, 13.439], [1.116, 0.447, 8.039], [1.48, 2.56, 14.151], [8.209, 4.13, 6.43], [3.106, 8.949, 5.01], [1.322, 7.933, 11.891], [0.87, 5.91, 13.762], [7.224, 3.511, 10.404], [4.847, 7.916, 11.836], [8.014, 2.541, 6.662], [8.266, 6.064, 8.33], [10.22, 5.902, 14.897], [0.682, 6.831, 7.205], [0.907, 7.991, 6.127], [1.354, 0.065, 9.605], [4.931, 9.35, 11.133], [1.533, 2.036, 8.024], [7.376, 0.607, 11.979], [8.243, 2.182, 8.234], [1.364, 4.837, 9.603], [2.145, 10.183, 7.046], [6.48, 2.259, 6.254], [2.563, 0.736, 10.519], [10.131, 0.107, 7.475], [10.202, 5.732, 6.549], [8.901, 5.179, 14.116], [7.892, 6.78, 5.837], [8.597, 5.654, 6.781], [3.987, 2.076, 7.064], [8.492, 9.428, 5.598], [9.695, 5.576, 10.606], [1.84, 7.079, 13.172], [3.539, 6.361, 9.947], [9.839, 3.04, 10.042], [5.31, 1.259, 6.695], [0.48, 10.253, 5.04], [3.53, 3.339, 12.559], [3.064, 2.584, 8.262], [3.436, 1.839, 9.682], [5.501, 5.485, 11.475], [2.675, 5.5, 8.897], [4.217, 6.468, 11.459], [0.225, 4.277, 10.569], [8.841, 3.263, 17.99], [0.685, 2.533, 16.906], [1.945, 9.459, 21.867], [3.743, 9.728, 16.242], [7.094, 9.492, 18.306], [3.653, 8.139, 19.885], [8.944, 9.459, 21.865], [3.705, 9.592, 18.364], [1.984, 6.889, 19.546], [3.696, 9.133, 23.68], [0.258, 10.06, 16.251], [4.009, 9.726, 13.784], [0.105, 0.342, 19.923], [1.941, 1.486, 21.665], [0.014, 4.49, 18.231], [0.143, 5.591, 20.011], [5.404, 5.843, 17.872], [5.444, 4.207, 21.865], [3.458, 2.851, 19.314], [8.945, 4.211, 21.869], [5.378, 7.036, 19.62], [4.797, 7.536, 15.275], [3.694, 1.44, 23.62], [0.193, 6.692, 23.63], [3.696, 10.572, 22.149], [0.276, 2.901, 19.563], [7.195, 6.691, 23.625], [1.946, 4.211, 21.864], [0.325, 8.075, 19.836], [7.309, 0.348, 19.938], [3.723, 0.398, 20.049], [5.427, 1.79, 19.5], [0.197, 3.881, 23.679], [7.146, 8.132, 19.813], [5.444, 7.986, 23.255], [0.194, 10.574, 22.15], [7.208, 4.407, 18.338], [7.193, 3.881, 23.681], [7.208, 2.897, 19.837], [0.194, 9.134, 23.678], [8.942, 1.487, 21.669], [3.79, 5.579, 19.962], [3.829, 4.419, 18.078], [5.363, 8.405, 18.073], [2.02, 8.281, 17.988], [8.894, 1.802, 19.531], [8.997, 7.14, 19.602], [8.944, 7.987, 23.256], [8.946, 6.738, 21.671], [3.696, 6.691, 23.627], [5.444, 2.735, 23.255], [5.442, 1.486, 21.669], [0.194, 1.441, 23.622], [1.884, 1.656, 19.62], [7.193, 9.132, 23.68], [6.331, 9.795, 15.187], [5.442, 6.734, 21.672], [8.737, 0.731, 17.689], [8.945, 2.736, 23.255], [1.944, 7.988, 23.259], [3.274, 3.933, 16.274], [7.085, 5.594, 19.986], [0.195, 5.326, 22.156], [5.446, 9.457, 21.863], [3.695, 5.324, 22.154], [7.195, 1.44, 23.626], [0.415, 9.498, 18.293], [7.195, 5.323, 22.154], [1.943, 6.738, 21.674], [1.945, 2.736, 23.251], [7.196, 10.574, 22.152], [3.694, 3.882, 23.679], [8.931, 5.784, 18.119], [1.988, 8.03, 14.498], [0.906, 3.841, 11.948], [9.724, 7.252, 15.551], [8.298, 9.999, 12.687], [6.008, 6.696, 16.28], [7.038, 7.385, 13.851], [2.102, 10.023, 14.724], [1.666, 3.596, 15.635], [5.713, 3.369, 11.98], [10.171, 9.241, 11.812], [9.033, 8.758, 18.3], [8.225, 8.683, 14.96], [9.671, 1.465, 16.012], [0.267, 4.847, 16.014], [7.366, 7.91, 16.648], [2.026, 0.37, 18.136], [7.002, 5.07, 16.076], [7.901, 6.432, 12.298], [8.188, 2.872, 15.273], [1.921, 5.325, 18.179], [6.602, 4.428, 13.537], [5.474, 0.395, 18.123]]}, "run_times": ["melt and quench of 2 cells with the learned potential PET-MAD, 64 runs (167 atoms): 2,151 to 11,276 s each on 4 vCPUs (AMD EPYC, Intel Xeon).", "r²SCAN relaxation, 127 runs (167 atoms): 520 to 3,984 s each on 16 vCPUs (AMD EPYC, Intel Xeon).", "HSE06 single point, 4 runs (167 atoms): 663 to 1,108 s each on 16 vCPUs (AMD EPYC, Intel Xeon)."]}